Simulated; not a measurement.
{"film": "amorphous Sn–Zn oxide (Sn:Zn = 1:1)", "defect": "one added H", "series": "Added H atoms in amorphous Sn–Zn oxide (Sn:Zn = 1:1), from site to site", "method": "Plane-wave PAW DFT in our DFT code, at the one k-point (¼, ¼, ¼) and at the film's own fixed lattice. r²SCAN found the structures, with the middle of a smooth cutoff at 330 eV in the searches and then at 540 eV. HSE06, DD-PBE0 and HISS are single points at those structures, at 510 eV. DD-PBE0 has 1/ε∞ = 0.263 of exact exchange, by the film's calculated ε∞, and HISS is a double range-separated hybrid. An even number of electrons was relaxed without spin, and then tested for a lower magnetic state in r²SCAN, but in the hybrids only at saddles with a narrow gap. \"HSE06, relaxed\" is no single point, but has each structure converged again in HSE06. At each charge DFT relaxed starting structures about the site, and for a full shell that stayed there a learned potential proposed more. The lowest form at the site was taken, which needn't be the lowest in the cell. Where hops were searched, it then settled, step by step, into any lower minimum that it reaches with its electrons kept, either over less than 0.2 eV or, if that minimum is no hop away, by a way no higher than its lowest hop. Values are for the settled form unless they say otherwise. H was searched throughout one sphere, of radius 3.5 Å about an O, so its forms lie at different places. At +1 it's a hydroxyl. At −1 it was searched as H⁻ on metal, and separately as a hydroxyl beside two electrons that metals trap within 4.2 Å of the H, and a level takes the lower of those in each method unless it says otherwise. That second search mostly began by drawing two metals together as the O between them made way, or by making room for a lone pair on any Sn, Sb or Ge. It had no learned potential, hops or settling, so how fast its form arises is unknown, and charge 0 wasn't started from it. A formation energy has the Fermi level at the conduction edge, counts O from ½O₂ and H from ½H₂ at rest, and has Kumagai and Oba's correction for a charge's images. A level (q/q′) is the Fermi level at which those charges tie. Levels are counted from the same method's conduction edge in the perfect cell, with its atoms at rest, so a negative one is in the gap and a positive one in the band. That edge is at Γ, from a 2×2×2 mesh. Electrons that spread over more than a quarter of the atoms are the band's, and give no value. Atoms' shares and charges, lengths and harmonic wavenumbers are r²SCAN's. A free energy adds the ideal gas and three modes for each atom that comes or goes, and no other change in the film's vibrations or edges. To see whether the glass itself had relaxed, each full shell's form was undone, with any missing O put back in the best of up to 25 holes. A form one hop away wasn't, and may include such a gain. It's the end of one of the lowest few hops, and others may end lower. A metal counts as bonded to O and to H within 2.6 and 2.35 Å for Sn and 2.5 and 2.25 Å for Zn. A bond to O is broken or made if it passes that by 0.15 Å on both sides. Coordinates are in Å from the O, the vacant site, the H or the middle of two H.", "film's_making": "The film is modelled by 6 cubic and periodic cells of 155 atoms, with no surface and no hydrogen of their own. They're fully oxidised (Sn at +4, Zn at +2), so no cation dopes them, and they have no carriers. A learned potential cooled each from a melt, at 30 K/ps from 1,900 to 700 K, at no pressure. Its cations began mixed at random, and cells so small can't show whether they would separate. r²SCAN relaxed the cells to zero pressure, though a cube keeps a shear stress, mostly of 1 to 2 GPa, and aged them: it put a vacancy (neutral, and +2) or a proton at each O, or a hydride beside each metal atom, relaxed, undid that and relaxed again, and kept forms that were over 0.04 eV lower with no O–O or metal–metal bond. A wider search can still find lower ones. A sputtered or ALD film isn't made so, and its structure may differ.", "known_errors": "A random sample of defects was repeated, across some tens of amorphous oxides of In or Sn with various other cations. At the same structures, 34 r²SCAN levels differed in VASP by 0.03 eV, and 70 formation energies by 0.05 (root mean squares; 2 and 4% of the gap). From each method's conduction edge, 136 levels lay on average 0.53 eV higher in r²SCAN than in the RPA with G₀W₀'s edge, and 0.38 higher in HSE06 (20 and 14% of G₀W₀'s gap). DD-PBE0's and HISS's differed from the RPA's by 2 and 4% of it (root mean squares), though their gaps are 19 and 23% wider. None of those was a one-electron level, or that of a hydroxyl's own search. At 16 sites in ten oxides with other cations than In, Ga and Zn, about 50% more starts were added to r²SCAN's search for a hydroxyl at −1. Fourteen kept their energy within 0.05 eV. One came out 0.09 eV higher, and one 0.74 lower, which lowers its level by about a third of r²SCAN's gap. The following tests are of the same methods in amorphous In–Ga–Zn oxides. At 34 sites r²SCAN's search was repeated with twice the effort and another seed. Of their 60 forms, 49 kept their energy within 0.05 eV. Seven came out lower, by up to 0.4 eV (about 30% of r²SCAN's gap), and four higher, by up to 0.75. Forms in five compositions were relaxed again in cells eight times as large, in r²SCAN at the lower cutoff and with no new search. Some bare vacancies then gave their electrons to the band, and fell by 0.4 to 1.5 eV (30% of r²SCAN's gap or more), so the small cell can hold forms that a film wouldn't. They were all three neutral ones whose filled level lay within 0.3 eV of the conduction edge, three of 13 from there to 0.7, and seven of nine at +1 within 0.6, but none of 13 deeper forms. With electrons kept at the defect, 39 levels moved by 0.05 eV (root mean square; 4% of that gap), and 81 formation energies by 0.06, but 20 others, in which more than five atoms move over 0.5 Å, by 0.18 (15%). Those tests were made before the hydroxyl was searched at −1. With about twice the starts its energy stayed within 0.05 eV at 17 of 24 sites, fell at six, by up to 0.3 eV (about 25% of r²SCAN's gap), and rose at one, by 0.4. A site then also starts from the whole cell's other minima, which lowered about one in eight, by a median of 0.3 eV and up to 1.2. Others may be missed by as much. In cells eight times as large, 20 forms with two electrons trapped beside one H were relaxed again too. Five of the nine whose filled level lay over r²SCAN's conduction edge or within 0.3 eV of it gave them to the band, but none of 11 deeper ones. With their electrons kept, their levels moved by 0.05 eV (root mean square; 3% of r²SCAN's gap). With the hydroxyl, 13 r²SCAN levels differed in VASP by 0.02 eV (2% of the gap), and 11 lay on average 0.57 eV over the RPA's, HSE06's 0.36 over, DD-PBE0's 0.04 under and HISS's 0.06 over (19, 12, 1 and 2% of G₀W₀'s gap). The correction for images puts its whole charge at the H, which by a model of two point charges lowers its level by about 0.02 eV.", "lab_check": "Nothing that this method gives for defects in this film has been checked against measurements. Against six measured amorphous oxides with Sn or Mg, HSE06's gaps were on average 31% too narrow, and HISS's and DD-PBE0's 12 and 15% off (root mean squares). What follows is of the same method in oxides of In, Ga and Zn alone. We found no measured thermodynamic level or formation energy of this defect in an amorphous film, so those and their trends with composition are unchecked. r²SCAN and HSE06 make H a shallow donor in crystalline ZnO, In₂O₃ and β-Ga₂O₃, as H or muonium is observed to be, while DD-PBE0 and HISS put its (+1/−1) level 0.3 eV under β-Ga₂O₃'s conduction edge. In dense amorphous InGaZnO₄ each method makes the lowest H⁺ stabler than the lowest H⁻ up to the conduction edge, in all eight cells, and in HSE06 no neutral atom was stable at any of 58 sites, as measured carriers and muons imply. A hydroxyl beside two trapped electrons, which was searched after that check, is stabler than the cell's lowest H⁺ at the edge in one of them in DD-PBE0 and HISS, and in none in r²SCAN or HSE06. With no bar set, H⁻'s filled level there (at the 50 or so sites where it stood out from the valence band) was on average 27% shallower in HSE06 than a measured state that grows with H but may be OH's, and 3 to 6% deeper in HISS and DD-PBE0. Five of hydrogen's harmonic wavenumbers in crystalline ZnO and In₂O₃ were 5.3% from measured ones in r²SCAN (root mean square, with the stretches' anharmonicity taken out), which just misses our bar of 5%. HSE06's gap of amorphous InGaZnO₄ is 21% under measured ones, and DD-PBE0's and HISS's are 8 to 9% over.", "cell": {"atoms": "Sn31 Zn31 O93", "side_Å": 12.45, "film's_density_g/cm³": 6.2}, "site": "cell 3, site 87, an O that was chosen at random, apart from its cell's others", "cell's_gap_eV": {"r²SCAN": 1.31, "HSE06": 2.4, "DD-PBE0": 3.23, "HISS": 3.36, "HSE06, relaxed": 2.47}, "calculated_static_permittivity_in_the_correction": 13.5, "charges": [{"charge": "+1", "starting_structures": "62, of which 13 went to another place or bonding", "hydrogen_is": "a hydroxyl", "hydrogen": [{"nearest_O_Å": 1.038, "next_O_Å": 1.45, "between_those_O_Å": 2.48, "nearest_O's_metals": "Sn at 2.08 Å (6 O), Sn at 2.09 Å (6 O)", "Bader_charge_e": 0.63}], "from_the_chosen_site_Å": 3.2, "film's_change": {"furthest_move": "Zn by 0.59 Å", "move_over_0.5_Å": "1 Zn and 1 O", "bonds_broken": "1 Sn–O and 1 Zn–O"}, "atoms_within_3.5_Å_xyz": "H 0.00 0.00 0.00; O -0.27 -0.86 0.51; O 0.53 1.27 -0.46; Zn 2.23 0.63 -0.02; Sn -0.45 2.44 0.79; Sn -1.56 -2.10 -0.58; O -2.13 1.68 -0.23; O -1.31 -0.97 -2.21; Sn 1.11 -2.42 0.66; Zn -1.98 0.83 -1.89; O 2.79 -1.45 0.14; O 0.41 -2.86 -1.27; O 2.33 0.46 2.08; O -1.71 1.96 2.26; Zn 0.30 -0.37 -3.46", "H's_wavenumbers_cm⁻¹": [2304, 1298, 1143], "formation_energy_eV": {"r²SCAN": -0.98, "HSE06": -0.89, "DD-PBE0": -0.55, "HISS": -0.64, "HSE06, relaxed": -0.85}, "of_which_the_images'_correction_in_r²SCAN_eV": 0.11, "to_add_for_a_free_energy_eV": {"for its H, against 0.05 bar of H₂": {"100 °C": 0.41}}}, {"charge": "0", "searched_without": "any start from the hydroxyl beside trapped electrons, which with one electron may be a form too, and the lowest", "starting_structures": "2, of which 1 gave electrons to the conduction band", "hydrogen_is": "H on metal", "hydrogen": [{"nearest_O_Å": 2.344, "its_metals": "Zn at 1.89 Å (4 O), Sn at 1.96 Å (5 O)", "Bader_charge_e": -0.18}], "from_the_chosen_site_Å": 1.9, "film's_change": {"furthest_move": "O by 1.00 Å", "move_over_0.5_Å": "2 O and 2 Zn", "bonds_broken": "1 Sn–O and 2 Zn–O", "bonds_made": "2 Zn–O"}, "formation_energy_eV": {"r²SCAN": 2.63, "HSE06": 2.96, "DD-PBE0": 2.98, "HISS": 3.14}}, {"charge": "−1", "searched_as": "H⁻ on metal", "starting_structures": "45, of which 4 went to another place or bonding and 18 gave electrons to the conduction band", "hydrogen_is": "H on metal", "hydrogen": [{"nearest_O_Å": 2.443, "its_metals": "Sn at 1.79 Å (5 O), Zn at 1.91 Å (4 O)", "Bader_charge_e": -0.44}], "from_the_chosen_site_Å": 1.85, "film's_change": {"furthest_move": "O by 1.04 Å", "move_over_0.5_Å": "2 O and 2 Zn", "bonds_broken": "1 Sn–O and 2 Zn–O", "bonds_made": "2 Zn–O"}, "atoms_within_3.5_Å_xyz": "H 0.00 0.00 0.00; Sn 1.65 -0.23 -0.65; Zn -1.55 -1.10 -0.15; O -1.98 0.13 1.42; O 0.57 -1.36 -2.04; O -0.45 -2.44 0.87; O -0.36 2.62 0.13; O 2.31 1.00 0.85; Zn -1.67 1.80 -1.11; Sn -0.75 1.80 1.91; O 1.43 1.42 -1.92; O -2.21 0.07 -1.75; O 0.18 0.24 2.86; O 2.39 -1.77 0.62", "H's_wavenumbers_cm⁻¹": [1661, 928, 671], "highest_filled_Kohn–Sham_level_with_over_8%_on_H,_where_near_or_over_the_valence_edge_eV": {"r²SCAN": -0.9, "HSE06": -1.8, "DD-PBE0": -2.6, "HISS": -2.6, "HSE06, relaxed": -1.87}, "formation_energy_eV": {"r²SCAN": 1.7, "HSE06": 1.55, "DD-PBE0": 1.19, "HISS": 1.16, "HSE06, relaxed": 1.5}, "of_which_the_images'_correction_in_r²SCAN_eV": 0.11, "to_add_for_a_free_energy_eV": {"for its H, against 0.05 bar of H₂": {"100 °C": 0.32}}}, {"charge": "−1", "searched_as": "a hydroxyl beside two trapped electrons", "starting_structures": "127, of which 71 gave electrons to the conduction band, 8 went to another place or bonding and 12 trapped their charge elsewhere in the film", "hydrogen_is": "a hydroxyl", "hydrogen": [{"nearest_O_Å": 0.981, "next_O_Å": 1.74, "between_those_O_Å": 2.72, "nearest_O's_metals": "Zn at 2.15 Å (5 O), Sn at 2.19 Å (6 O)", "Bader_charge_e": 0.6}], "trapped_electrons": {"of_the_highest_filled_level": "Sn with 3 O has 24% (and gains 0.95 e), Zn with 4 O has 11% (and gains 0.13 e)", "closest_of_those_metals": "Sn–Zn at 2.60 Å, against 3.40 in the perfect film"}, "from_the_chosen_site_Å": 2.59, "film's_change": {"furthest_move": "O by 2.12 Å", "move_over_0.5_Å": "2 O, 2 Zn and 1 Sn", "bonds_broken": "3 Sn–O and 4 Zn–O", "bonds_made": "1 Sn–O and 5 Zn–O"}, "atoms_within_3.5_Å_xyz": "H 0.00 0.00 0.00; O -0.87 -0.18 0.42; O 1.48 0.45 -0.79; Zn 2.38 -0.72 0.53; Zn -1.78 1.74 0.76; Sn -1.73 -1.77 -0.81; O 1.27 -2.29 0.58; Sn 1.14 2.50 -0.77; O -0.88 2.66 -0.83; O -2.06 -0.19 -2.09; O 1.17 2.44 1.28; O -0.20 -2.37 -1.93; Sn -0.90 -0.02 3.03; Sn 2.18 0.02 -2.68", "H's_wavenumbers_cm⁻¹": [3391, 1092, 851], "trapped_electrons'_Kohn–Sham_level_eV": {"r²SCAN": -0.49, "HSE06": -1.17, "DD-PBE0": -1.94, "HISS": -1.76, "HSE06, relaxed": -1.26}, "formation_energy_eV": {"r²SCAN": 0.97, "HSE06": 0.84, "DD-PBE0": 0.48, "HISS": 0.51, "HSE06, relaxed": 0.79}, "of_which_the_images'_correction_in_r²SCAN_eV": 0.09, "to_add_for_a_free_energy_eV": {"for its H, against 0.05 bar of H₂": {"100 °C": 0.45}}, "relaxed_at_+1,_in_r²SCAN_at_the_lower_cutoff": {"over_the_form_given_at_+1_eV": 0.52, "film's_furthest_atom_from_its_first_place_Å": 1.06}}], "level_(+1/−1)_from_the_conduction_edge_eV": {"r²SCAN": 0.97, "HSE06": 0.87, "DD-PBE0": 0.51, "HISS": 0.57, "HSE06, relaxed": 0.82}, "that_level_with_each_form_at_−1_eV": {"searched as H⁻ on metal": {"r²SCAN": 1.34, "HSE06": 1.22, "DD-PBE0": 0.87, "HISS": 0.9, "HSE06, relaxed": 1.18}, "searched as a hydroxyl beside two trapped electrons": {"r²SCAN": 0.97, "HSE06": 0.87, "DD-PBE0": 0.51, "HISS": 0.57, "HSE06, relaxed": 0.82}}, "stable_charge_at_the_conduction_edge,_before_any_hop": {"r²SCAN": "+1", "HSE06": "+1", "DD-PBE0": "+1", "HISS": "+1", "HSE06, relaxed": "+1"}, "those_methods_agree_on_it": true, "notes": ["At charge 0, in relaxed HSE06, the electrons lie in the conduction band, so there is no value.", "At charge 0, the program warns of gap_may_close in relaxed HSE06.", "At charge 0, relaxing in HSE06 led to another structure, with a move of 1.8 Å, so that has no value.", "In the first form at −1, the film doesn't go back once the defect is undone, but in r²SCAN stays 0.60 eV over where it began.", "In the second form at −1, a start whose charge was trapped further off, and so doesn't count as this defect's, lay 0.3 eV lower in the search."], "note_on_the_runs": "A run of rough relaxations has up to four, with the time of all and the steps of the longest.", "run_times": ["rough r²SCAN relaxations of a search, in our DFT code, 67 runs (155 to 156 atoms): 79 to 2,789 s each on 4 vCPUs (AMD EPYC, Intel Xeon).", "relaxations with a learned potential, and not DFT, 2 runs (156 atoms): 6 to 7 s each on one shared H100.", "r²SCAN relaxation and single point, in our DFT code, 6 runs (155 to 156 atoms): 203 to 616 s each on 8 vCPUs (AMD EPYC, Intel Xeon).", "single points in HSE06, DD-PBE0, HISS, with the search for lower states, in our DFT code, 3 runs (156 atoms): 685 to 2,829 s each on 16 vCPUs (AMD EPYC, Intel Xeon).", "HSE06 relaxation and single point, in our DFT code, 3 runs (156 atoms): 719 to 1,740 s each on 16 vCPUs (AMD EPYC, Intel Xeon).", "r²SCAN force constants by finite differences, in our DFT code, 3 runs (156 atoms): 157 to 1,181 s each on 8 vCPUs (AMD EPYC, Intel Xeon).", "the molecule H₂ in each method, in our DFT code (2 atoms): 148 s on 8 vCPUs (AMD EPYC).", "single points in HSE06, DD-PBE0, HISS, with the search for lower states, in our DFT code, 2 runs (155 to 156 atoms): 50 to 53 s each on one H100.", "HSE06 relaxation and single point, in our DFT code, 2 runs (155 to 156 atoms): 27 to 36 s each on one H100.", "single points in r²SCAN, HSE06, DD-PBE0, HISS, with the search for lower states, in our DFT code (155 atoms): 1,880 s on 32 vCPUs (AMD EPYC).", "single points in HSE06, with the search for lower states, in our DFT code (155 atoms): 1,875 s on 32 vCPUs (Intel Xeon)."]}